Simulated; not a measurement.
{"formula": "Zr3Ni12In", "space_group": "P4/mmm", "property": "relaxed structure and formation energy", "method": {"name": "r²SCAN", "program": "dft", "known_error": "On alloys and other crystals with few anions or none in our tests, it missed measured formation enthalpies by 0.05 eV per atom and volumes by 1.5% on average. Its competing phases and elements may have used any of our builds. Put on one zero, their energies agreed within 0.13 meV per atom in nine of ten, but about one magnetic run in fifty ended in another state."}, "notes": ["A learned potential took the relaxation's first steps, and DFT finished it. No distortion of lower symmetry was looked for, except any that an order of spins or orbitals brings, so the crystal may be unstable against one.", "The hull is built from a list of measured and predicted phases of these elements, in the same method. Most of those were relaxed by a learned potential and then loosely by DFT, which in a few left the potential's cell as it was.", "In our tests the cohesive energies of 22 transition metals missed by 0.4 eV per atom on average, and a compound carries its elements' errors in proportion.", "The states at the Fermi level are averaged over about 0.1 eV.", "A label such as Zr1 counts that element's sites, in the structure's order.", "The formation energy is relative to ω-Zr (lower in r²SCAN than its usual form), ferromagnetic fcc Ni and tetragonal In.", "Our list of phases has no other structure of this formula, so none was compared."], "values": {"formation_energy_eV_per_atom": -0.331, "energy_above_hull_meV_per_atom": 39, "cohesive_energy_eV_per_atom": 5.04, "band_gap_eV": 0.0, "states_at_fermi_level_per_eV_per_atom": 0.34, "unenhanced_sommerfeld_coefficient_mJ_per_K2_per_mol_of_atoms": 0.81, "density_g_per_cm3": 8.9, "volume_Å3_per_atom": 12.75, "magnetic_order": "none", "dimensions_of_bonding": 3, "is_polar": false, "nearest_neighbours_Å": {"Zr–Ni": 2.59, "Ni–In": 2.62, "Ni–Ni": 2.62}, "neighbours": {"Zr1 and Zr2": "12 Ni at 2.59 to 2.65 Å [cuboctahedron]", "Ni1, Ni3 and Ni4": "8 Ni at 2.62 to 2.63 Å and 4 Zr at 2.62 to 2.65 Å [cuboctahedron]", "Ni2": "8 Ni at 2.62 Å and 4 In at 2.63 Å [cuboctahedron]", "Ni5": "2 Zr at 2.59 Å, 8 Ni (4 at 2.62 and 4 at 2.63 Å) and 2 In at 2.62 Å [cuboctahedron]", "In": "12 Ni (8 at 2.62 and 4 at 2.63 Å) [cuboctahedron]"}, "shortest_distances_of_other_pairs_Å": {"Zr–In": 3.65, "Zr–Zr": 3.71, "In–In": 3.71}, "lowest_mixture_of_other_formulas": [{"formula": "Zr2Ni7", "space_group": "C2/m", "share_of_atoms": 0.375, "formation_energy_eV_per_atom": -0.402, "structure_is_from": "the Materials Project"}, {"formula": "ZrNi4In", "space_group": "F-43m", "share_of_atoms": 0.375, "formation_energy_eV_per_atom": -0.382, "structure_is_from": "the Materials Project"}, {"formula": "ZrNi5", "space_group": "F-43m", "share_of_atoms": 0.25, "formation_energy_eV_per_atom": -0.302, "structure_is_from": "the Materials Project"}], "energy_above_that_mixture_meV_per_atom": 39}, "structure": {"cell": {"a": 3.713, "c": 14.795}, "sites": [["Zr", "1a", 0, 0, 0], ["Zr", "2g", 0, 0, 0.253], ["Ni", "1c", 0.5, 0.5, 0], ["Ni", "1d", 0.5, 0.5, 0.5], ["Ni", "2h", 0.5, 0.5, 0.25], ["Ni", "4i", 0, 0.5, 0.125], ["Ni", "4i", 0, 0.5, 0.3751], ["In", "1b", 0, 0, 0.5]], "relaxed_in": "r²SCAN", "before_relaxation": {"source": "a guess, made by putting other elements into a known structure and scaling its cell", "space_group": "P4/mmm", "cell": {"a": 3.729, "c": 14.942}, "sites": [["Zr", "1a", 0, 0, 0], ["Zr", "2g", 0, 0, 0.2521], ["Ni", "1c", 0.5, 0.5, 0], ["Ni", "1d", 0.5, 0.5, 0.5], ["Ni", "2h", 0.5, 0.5, 0.2482], ["Ni", "4i", 0, 0.5, 0.1241], ["Ni", "4i", 0, 0.5, 0.371], ["In", "1b", 0, 0, 0.5]]}}, "notes_on_the_results": {"notes": ["No lower state came from starting with parallel or opposed spins."]}, "run_times": {"relaxation_and_ground_state": ["The learned potential PET-OMat, first guess at the structure, which DFT may not use (16 atoms): 8 s on 4 vCPUs (AMD EPYC).", "r²SCAN single point, 2 runs (16 atoms): 19 s (256 k-points, light settings) and 22 s (50 k-points, spin-polarised) on 4 vCPUs (Intel Xeon).", "r²SCAN single point, 8 runs: from 14 s (16 atoms, 972 k-points) to 42 s (32 atoms, 128 k-points, spin-polarised, light settings) on 16 vCPUs, summing to 3.8 min.", "r²SCAN relaxation (16 atoms, 196 k-points, 5 steps): 10 s on 16 vCPUs (Intel Xeon).", "r²SCAN single point with band energies (16 atoms, 256 k-points, bands at 123 k-points): 22 s on 16 vCPUs (Intel Xeon).", "Together these used 73 vCPU-minutes."]}}